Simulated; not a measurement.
{"formula": "ZrFe4Ga8", "space_group": "I4/mmm", "property": "a calculation that gave no result", "of": {"calculation": "magnetocrystalline anisotropy", "settings": {"functional": "r2SCAN", "self-consistent": false}}, "method": {"name": "magnetocrystalline anisotropy, for the crystal as relaxed in r²SCAN", "program": "dft"}, "notes": ["The remaining notes are on the crystal's structure and ground state.", "r²SCAN puts the magnetic metals Cr, Fe and Co too low in energy beside many of their compounds, so one that has been made can seem unstable, most of all where that element is among its competing phases.", "r²SCAN can give a metal moments that are too large, or that the real one lacks, and can choose the wrong order."], "caution": "The crystal's structure or ground state is in some doubt; see the notes after the results.", "structure": {"cell": {"a": 8.588, "c": 5.048}, "sites": [["Zr", "2a", 0, 0, 0], ["Fe", "8f", 0.25, 0.25, 0.25], ["Ga", "8i", 0.3382, 0, 0], ["Ga", "8j", 0.2827, 0.5, 0]], "relaxed_in": "r²SCAN", "starting_structure": "a guess, made by putting other elements into another crystal's structure, and relaxing or resizing it with learned potentials"}, "ground_state": {"method": "r²SCAN", "program": "dft", "energy_above_hull_meV_per_atom": 51, "magnetic_order": "antiferromagnetic", "kind_of_order_is_decided_in_this_method": false}, "notes_on_the_results": {"notes": ["The anisotropy is not settled, since the spins' response to spin–orbit coupling comes out unstable. An unstable response may be the method's fault, or the calculated collinear order may be no minimum.", "The remaining notes are on the crystal's structure and ground state.", "The magnetic order is undecided, since the lowest states are too close to rank with confidence.", "In its magnetic order, a distortion strains the crystal by up to 0.7% and shifts atoms by up to 0.04 Å, which is averaged out in the structure that is given."]}, "run_times": {"this_calculation": ["r²SCAN single point with force-theorem magnetic anisotropy, stopped by an error, 3 runs (26 atoms, 108 k-points, spin-polarised): 65 s to 2.7 min each on 16 vCPUs, summing to 5.3 min."]}}